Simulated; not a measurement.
{"formula": "Rb2MgMnCl6", "space_group": "R-3m", "property": "Bader charges", "method": {"name": "r²SCAN+U+rVV10 (U = 1.7 eV on Mn), with Bader's analysis of the density", "program": "our DFT code", "known_error": "In our tests on over 100 crystals, our DFT code's and VASP's mean charges of an element differed by 0.01 e in the median, and by about 0.3 e at most, in perchlorates, where our DFT code's match a calculation with all the electrons."}, "notes": ["Sites are numbered by element in the order of the structure's list, and are given only where an element's atoms differ by 0.05 e or more.", "A Bader charge is not an oxidation state: in a salt it's usually smaller, and in an alloy it also counts how the atoms share the space.", "Our own script averages the atoms' charges, and gives any maximum of the density on a bond between two like atoms of a non-metal or metalloid to those atoms.", "The remaining notes are on the crystal's structure and ground state.", "In our tests on five chlorides and bromides, the gap in r²SCAN with a U was up to 1.5 eV too narrow.", "r²SCAN+U+rVV10 can choose the wrong magnetic order, or give one to a crystal that really has none."], "values": {"mean_charges_e": {"Rb": 0.89, "Mg": 1.74, "Mn": 1.45, "Cl": -0.83}, "charges_of_unlike_sites_e": {"Mn1": 1.48, "Mn2": 1.43}, "mean_basin_volumes_Å3": {"Rb": 28.0, "Mg": 5.3, "Mn": 10.8, "Cl": 30.6}}, "structure": {"cell": {"a": 7.059, "c": 35.593}, "sites": [["Rb", "6c", 0, 0, 0.1256], ["Rb", "6c", 0, 0, 0.291], ["Mg", "6c", 0, 0, 0.4131], ["Mn", "3a", 0, 0, 0], ["Mn", "3b", 0, 0, 0.5], ["Cl", "18h", 0.1624, 0.8376, 0.4564], ["Cl", "18h", 0.167, 0.833, 0.0409]], "relaxed_in": "r²SCAN+U+rVV10 (U = 1.7 eV on Mn)", "starting_structure": "a calculated one from the Alexandria database"}, "ground_state": {"method": "r²SCAN+U+rVV10", "program": "our DFT code", "energy_above_hull_meV_per_atom": 5, "magnetic_order": "antiferromagnetic"}, "notes_on_the_results": {"notes": ["The remaining notes are on the crystal's structure and ground state.", "The spins lie 7.1 Å or more apart and hardly couple, so they would be paramagnetic at all but the lowest temperatures."]}, "run_times": {"this_property": ["Our DFT code, r²SCAN+U+rVV10 single point with Bader charges (40 atoms, 54 k-points, spin-polarised): 50 s on 16 vCPUs (AMD EPYC)."]}}